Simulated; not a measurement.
{"formula": "K8At5Br3", "space_group": "R-3m", "property": "point defect", "of": {"defect": "Br vacancy"}, "method": {"name": "HSE06 supercell at one k-point, with the atoms held where r²SCAN+rVV10 left them after a search in PBEsol, and corrected for its size", "program": "VASP 6.6.1, with our DFT code for the band gap and the permittivities, and pydefect 0.10.1 for the correction", "known_error": "Seven anion vacancies' levels were 0.5 eV from measured ones on average."}, "notes": ["Charges from +1 to −1 were calculated, in a supercell of 48 atoms whose images lie 9.8 Å apart. There, at one mean-value k-point, away from Γ, VASP relaxed seven defect structures with PBEsol, and then, with r²SCAN+rVV10, the best at each charge that the defect held. A relaxation stops, often at its first step in the second functional, once it is predicted to gain under 4 meV more in the first or 8 meV in the second, and that gain is counted. One that runs out of steps may have up to 50 meV left. The size correction (after Kumagai and Oba) uses a static permittivity of 5.1.", "The remaining notes are on the crystal's structure and ground state.", "Nearly all the compounds of At from which the hull is built are copies of like elements' compounds, so a missing competing phase is likelier than usual.", "Spin–orbit coupling, left out unless a result names it, is strong in At. In our r²SCAN tests it raised four astatides' formation energies by 0.2 eV per At atom, lowered KAtF₄'s by as much, and narrowed the astatides' gaps by up to 0.9 eV.", "The gap in r²SCAN+rVV10 is typically 20 to 30% too narrow, by our tests.", "With spin–orbit coupling a gap in r²SCAN+rVV10 is usually too narrow, so it needn't be nearer the real one than the gap without."], "caution": "Some of these results are doubtful; see the notes after them.", "values": {"host_band_gap_eV": 4.01, "stable_charges": [1, 0], "further_charges_may_be_stable": true, "transition_levels": [{"charges": "+1/0", "above_valence_band_eV": 3.14, "below_conduction_band_eV": 0.88}]}, "structure": {"cell": {"a": 9.811, "c": 24.129}, "sites": [["K", "6c", 0, 0, 0.2579], ["K", "18h", 0.1609, 0.8391, 0.5891], ["At", "3a", 0, 0, 0], ["At", "3b", 0, 0, 0.5], ["At", "9d", 0.5, 0, 0.5], ["Br", "9e", 0.5, 0, 0]], "relaxed_in": "r²SCAN+rVV10", "starting_structure": "a guess, made by putting other elements into another crystal's structure, with its cell estimated from like compounds, by learned potentials and a fit to DFT's volumes"}, "ground_state": {"method": "r²SCAN+rVV10", "program": "our DFT code", "energy_above_hull_meV_per_atom": 15, "magnetic_order": "none"}, "notes_on_the_results": {"notes": ["VASP then ran HSE06 on three of the defect's structures and on the perfect cell, with the atoms held. Those are the states that were stable in r²SCAN or might become so, and the hybrid hasn't tested any other charge. The valence-band top is the perfect cell's highest level, moved by r²SCAN's step from its k-point to the true top, and the gap of 4.0 eV is HSE06's by our DFT code. These values leave out spin–orbit coupling, which narrows the ground state's gap by 0.81 eV.", "As the Fermi level rises through the gap, the defect's charge goes from +1 to 0. (+1/0) lies 3.14 eV above the valence-band top and 0.88 eV below the conduction-band bottom. No negative state was found to be stable in the gap (though the crossing (0/−1) lies only 0.21 eV inside the conduction band).", "Counting from the valence-band top, the study from r²SCAN+rVV10's energies, in the same gap, has (+1/0) at 2.96 eV.", "At a charge of +1, its 6 nearest K (at first 3.36 Å away) move about 0.3 Å outwards. At a charge of 0, with one unpaired electron and 73% of the atoms' spin on six K, its 6 nearest K (at first 3.36 Å away) move about 0.1 Å outwards.", "The study in r²SCAN has these doubts, which the hybrid hasn't tested. With the Fermi level at the valence-band top, At on Br's site and a distant vacancy of At together cost 0.9 eV less, so there this vacancy may turn into such a pair.", "HSE06 often makes so wide a gap too narrow, by a few tenths of an eV or, in the widest, by over 2 eV, so levels may lie further from one edge or both than is given, and one just inside the true gap may be missed."]}, "run_times": {"this_property": ["Our DFT code, r²SCAN single point, 2 runs (16 atoms): 23 s (16 k-points) and 52 s (4×4×4 k-mesh) on 4 vCPUs (Intel Xeon).", "Our DFT code, r²SCAN single point with band energies (16 atoms, 16 k-points, bands at 26 k-points): 18 s on 16 vCPUs (Intel Xeon).", "Our DFT code, r²SCAN single point with band energies, 2 runs (16 atoms): 22 s (16 k-points, bands at 3 k-points) and 43 s (3×3×3 k-mesh, bands at 4 k-points) on 4 vCPUs (Intel Xeon).", "Our DFT code, HSE06 single point (16 atoms, 2×2×2 k-mesh): 39 s on 16 vCPUs (AMD EPYC).", "Our DFT code, r²SCAN DFPT Γ-point phonons, permittivity and Born charges with their ground state (16 atoms, 16 k-points, 144-point k-mesh for the field's response in a reduced basis): 12 min on 16 vCPUs (Intel Xeon).", "pydefect, finite-size charge corrections, 8 runs: 2 to 4 s each on 4 vCPUs, summing to 21 s.", "Its runs, timed or not, include those on the perfect crystal, and the semilocal search for the defect's structures."]}}